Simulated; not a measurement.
{"formula": "MgHfNi2", "space_group": "P4/mmm", "property": "relaxed structure and formation energy", "method": {"name": "r²SCAN", "program": "dft", "known_error": "On alloys and other crystals with few anions or none in our tests, it missed measured formation enthalpies by 0.05 eV per atom and volumes by 1.5% on average. Its competing phases and elements may have used any of our builds. Put on one zero, their energies agreed within 0.13 meV per atom in nine of ten, but about one magnetic run in fifty ended in another state."}, "notes": ["A learned potential took the relaxation's first steps, and DFT finished it. No distortion of lower symmetry was looked for, except any that an order of spins or orbitals brings, so the crystal may be unstable against one.", "The values with spin–orbit coupling rest on a further run, with no atom moved. All the others leave it out.", "The hull is built from a list of measured and predicted phases of these elements, in the same method. Most of those were relaxed by a learned potential and then loosely by DFT, which in a few left the potential's cell as it was.", "In our tests the cohesive energies of 22 transition metals missed by 0.4 eV per atom on average, and a compound carries its elements' errors in proportion.", "The states at the Fermi level are averaged over about 0.1 eV."], "values": {"formation_energy_eV_per_atom": -0.308, "energy_above_hull_meV_per_atom": 68, "cohesive_energy_eV_per_atom": 4.65, "band_gap_eV": 0.0, "states_at_fermi_level_per_eV_per_atom": 0.61, "unenhanced_sommerfeld_coefficient_mJ_per_K2_per_mol_of_atoms": 1.43, "density_g_per_cm3": 8.75, "volume_Å3_per_atom": 15.2, "magnetic_order": "none", "formation_energy_with_spin_orbit_eV_per_atom": -0.314, "band_gap_with_spin_orbit_eV": 0.0, "states_at_fermi_level_with_spin_orbit_per_eV_per_atom": 0.6, "dimensions_of_bonding": 3, "is_polar": false, "nearest_neighbours_Å": {"Hf–Ni": 2.65, "Mg–Ni": 2.76}, "neighbours": {"Mg": "8 Ni at 2.76 Å, 2 Hf at 3.11 Å and 4 Mg at 3.13 Å", "Hf": "8 Ni at 2.65 Å, 2 Mg at 3.11 Å and 4 Hf at 3.13 Å", "Ni": "4 Hf at 2.65 Å, 4 Mg at 2.76 Å and 5 Ni (1 at 2.91 and 4 at 3.13 Å)"}, "lowest_mixture_of_other_formulas": [{"formula": "HfNi3", "space_group": "P6_3/mmc", "share_of_atoms": 0.5, "formation_energy_eV_per_atom": -0.501}, {"formula": "HfNi", "space_group": "Cmcm", "share_of_atoms": 0.25, "formation_energy_eV_per_atom": -0.5, "structure_is_from": "the Materials Project"}, {"formula": "Mg", "share_of_atoms": 0.25}], "energy_above_that_mixture_meV_per_atom": 68}, "structure": {"cell": {"a": 3.128, "c": 6.214}, "sites": [["Mg", "1a", 0, 0, 0], ["Hf", "1b", 0, 0, 0.5], ["Ni", "2h", 0.5, 0.5, 0.2657]], "relaxed_in": "r²SCAN", "before_relaxation": {"source": "a calculated one from the Alexandria database", "space_group": "P4/mmm", "cell": {"a": 3.158, "c": 6.229}, "sites": [["Mg", "1a", 0, 0, 0], ["Hf", "1b", 0, 0, 0.5], ["Ni", "2h", 0.5, 0.5, 0.2648]]}}, "notes_on_the_results": {"notes": ["The formation energy is relative to hcp Mg, hcp Hf and ferromagnetic fcc Ni.", "Another structure of this formula, one built by analogy with a form of HfNi₂Zn, in space group Fm-3m, lies 17 meV per atom below the crystal. That structure has a formation energy of −0.325 eV per atom and 14.6 Å³ per atom, and is listed with 4 atoms in its primitive cell. On its own mesh of k-points, that structure's gap is zero in r²SCAN.", "No lower state came from starting with parallel or opposed spins."]}, "run_times": {"relaxation_and_ground_state": ["The learned potential PET-OMat, first guess at the structure, which DFT may not use (4 atoms): 9 s on 4 vCPUs (AMD EPYC).", "r²SCAN single point, 10 runs: from 6 s (4 atoms, 512 k-points, light settings) to 22 s (8 atoms, 256 k-points, spin-polarised, light settings) on 4 vCPUs, summing to 2.2 min.", "r²SCAN relaxation (4 atoms, 576 k-points, 5 steps): 11 s on 4 vCPUs (AMD EPYC).", "r²SCAN relaxation (4 atoms, 3,388 k-points, 7 steps): 9 s on 16 vCPUs (AMD EPYC).", "r²SCAN single point with band energies (4 atoms, 810 k-points, bands at 325 k-points): 16 s on 4 vCPUs (Intel Xeon).", "r²SCAN single point with density of states (4 atoms, 2,250 k-points): 16 s on 4 vCPUs (AMD EPYC).", "r²SCAN+SOC single point with density of states (4 atoms, 2,250 k-points): 15 s on 16 vCPUs (AMD EPYC).", "Together these used 19 vCPU-minutes."]}}